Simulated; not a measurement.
{"formula": "SnSiSe3", "space_group": "P2_1/c", "property": "point defect", "of": {"defect": "interstitial Se"}, "method": {"name": "HSE06 supercell at one k-point, with the atoms held where r²SCAN+rVV10 left them after a search in PBEsol, and corrected for its size", "program": "VASP 6.6.1, with our DFT code for the band gap and the permittivities, and pydefect 0.10.1 for the correction"}, "notes": ["Charges from +2 to −2 were calculated, in a supercell of 60 atoms whose images lie 10.9 Å apart. There, at one mean-value k-point, away from Γ, VASP relaxed 16 defect structures with PBEsol, and then, with r²SCAN+rVV10, the best at each charge that the defect held. A relaxation stops, often at its first step in the second functional, once it is predicted to gain under 4 meV more in the first or 8 meV in the second, and that gain is counted. One that runs out of steps may have up to 50 meV left. The size correction (after Kumagai and Oba) uses a static permittivity of 9 to 29 by axis.", "Each charge's spin was chosen at a k-point that splits degenerate levels, and in PBEsol unless another came close there, so a higher one may be the true one. Only its likeliest places were calculated, so a lower one may have been missed. Only the nearest neighbours are listed, so longer bonds may be left out.", "The remaining notes are on the crystal's structure and ground state.", "The gap in r²SCAN+rVV10 is typically 20 to 30% too narrow, by our tests."], "caution": "Some of these results are doubtful; see the notes after them.", "structure": {"cell": {"a": 7.502, "b": 10.893, "c": 7.007, "beta": 105.83}, "sites": [["Sn", "4e", 0.1307, 0.0617, 0.2821], ["Si", "4e", 0.3125, 0.7151, 0.4887], ["Se", "4e", 0.0481, 0.6756, 0.9072], ["Se", "4e", 0.23, 0.5156, 0.4224], ["Se", "4e", 0.5102, 0.7237, 0.8065]], "relaxed_in": "r²SCAN+rVV10", "starting_structure": "a calculated one from the Alexandria database"}, "values": {"host_band_gap_eV": 2.21, "stable_charges": [2, 1, 0, -2], "transition_levels": [{"charges": "+2/+1", "above_valence_band_eV": 0.41, "below_conduction_band_eV": 1.8}, {"charges": "+1/0", "above_valence_band_eV": 0.48, "below_conduction_band_eV": 1.73}, {"charges": "0/-2", "above_valence_band_eV": 1.03, "below_conduction_band_eV": 1.18}]}, "ground_state": {"method": "r²SCAN+rVV10", "program": "our DFT code", "energy_above_hull_meV_per_atom": 10, "magnetic_order": "none"}, "notes_on_the_results": {"notes": ["VASP then ran HSE06 on six of the defect's structures and on the perfect cell, with the atoms held. Those are the states that were stable in r²SCAN or might become so, and the hybrid hasn't tested any other charge. The valence-band top is the perfect cell's highest level, moved by r²SCAN's step from its k-point to the true top, and the gap of 2.2 eV is HSE06's by our DFT code. These values leave out spin–orbit coupling, which narrows the ground state's gap by 0.04 eV.", "As the Fermi level rises through the gap, the defect's charge goes from +2 to +1, then 0, then −2. (+2/+1) lies 0.41 eV above the valence-band top and 1.80 eV below the conduction-band bottom. (+1/0) lies 0.48 eV above the valence-band top and 1.73 eV below the conduction-band bottom. (0/−2) lies 1.03 eV above the valence-band top and 1.18 eV below the conduction-band bottom. It takes more than one electron at once (negative U), and there the charge −1 lies 0.25 eV higher.", "Counting from the valence-band top, the study from r²SCAN+rVV10's energies, in the same gap, has (+2/+1) at 0.40 eV; (+1/0) at 0.52 eV; (0/−2) at 0.92 eV.", "At a charge of −2, it has 1 Si at 2.36 Å and 2 Sn at 2.74 to 2.79 Å, and one Se atom has moved 0.7 Å away from it. At a charge of 0, it has 1 Se at 2.44 Å and 1 Sn at 2.91 Å. At a charge of +1, with one unpaired electron and 73% of the atoms' spin on three Se and two Sn, it has 2 Se at 2.65 to 2.74 Å and 2 Sn at 2.95 Å. At a charge of +2, it has 2 Se at 2.64 to 2.74 Å and 2 Sn at 2.90 to 2.97 Å.", "The charge +1 is stable by only 0.04 eV, which is within this method's error, so it may not be stable at all."], "on_the_method": {"known_error": "This sort of defect wasn't checked systematically, but donors' levels deeper than 0.1 eV were 0.3 eV from measured ones on average, and anion vacancies' 0.5 eV."}}, "run_times": {"this_property": ["Our DFT code, r²SCAN single point (20 atoms, 20 k-points): 14 s on 4 vCPUs (AMD EPYC).", "Our DFT code, r²SCAN single point (20 atoms, 90 k-points): 15 s on 16 vCPUs (AMD EPYC).", "Our DFT code, r²SCAN single point with band energies, 6 runs (20 atoms): from 10 s (20 k-points, bands at 15 k-points) to 21 s (20 k-points, bands at 62 k-points) on 16 vCPUs, summing to 86 s.", "Our DFT code, r²SCAN single point with band energies (20 atoms, 20 k-points, bands at 4 k-points): 18 s on 4 vCPUs (AMD EPYC).", "Our DFT code, HSE06 single point with band energies (20 atoms, 20 k-points, bands at 4 k-points): 3.2 min on 32 vCPUs (Intel Xeon).", "Our DFT code, r²SCAN DFPT Γ-point phonons, permittivity and Born charges with their ground state (20 atoms, 36 k-points, further k-points of its own for the field's response): 4.3 min on 16 vCPUs (Intel Xeon).", "pydefect, finite-size charge corrections, 23 runs: 2 to 4 s each on 4 vCPUs, summing to 55 s.", "Its runs, timed or not, include those on the perfect crystal, and the semilocal search for the defect's structures."]}}